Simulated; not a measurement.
{"film": "Mo", "face": "Mo(111)", "precursor": "Mo(N(CH3)2)4", "co_reactants": ["B2H6"], "about": "A calculated cycle of thermal atomic layer deposition (ALD), in growth on one face of the film itself, so it says nothing of nucleation on another material. Its values are calculated, and use a measurement only where they say so. The precursor and the process may never have been tried, and volatility wasn't calculated. * marks an adsorbed species, (g) a gas and (s) a solid. Formulas show which atoms are joined, and no multiple bonds.", "caveat": "In rev-vdW-DF2's tests of this slab with Cl, CO and an adatom, a finer k-mesh than the energies' moved an energy of adsorption by up to 0.03 eV (1.5%), a wider cell (where the site was the same) by 0.010 eV (0.6%), and more held layers by 0.06 eV (3.7%), where the percentages are of those energies' mean size.", "series": ["Thermal ALD on Mo(111) with B2H6, in which the metal's precursor changes", "Thermal ALD on Mo(111) from Mo(N(CH3)2)4, in which the co-reactant changes", "Thermal ALD from Mo(N(CH3)2)4 and B2H6, in which the film or its face changes"], "conditions": "Mo(N(CH3)2)4 at 10 Pa for 2 s, then B2H6 at 100 Pa for 10 s, each followed by 5 s in vacuum. Single BH3 units are in equilibrium with larger molecules, which are taken to land as such units with no barrier.", "method": {"slab": "The slab was cut from the crystal at rev-vdW-DF2's lattice (a = 3.149 Å), and is 9.7 Å thick, with its lowest 50% of atoms held. In rev-vdW-DF2 its surface energy is 8% above that of the lowest face that was tried, (110).", "dft": "Plane-wave PAW DFT in our DFT code. Each adsorbed fragment and each step was calculated alone on a slab about 11 to 14 Å wide. Learned potentials proposed poses and paths, and rev-vdW-DF2 gave the structures and the adsorbates' harmonic vibrations. r²SCAN+rVV10, optB88-vdW and RPBE are single points on those. optB88-vdW is close kin to rev-vdW-DF2, so their agreement shows little. RPBE has no dispersion, and can leave a molecule unbound on those structures, which acts as a false barrier to its landing, so its kinetics means little for bulky precursors.", "network": "The steps were listed by rule: the loss of each ligand, the scissions of small fragments, chosen transfers of H and of ligands, and the ways to volatile products. A step outside that list may be faster. A metal complex or silane that any of our cycles doses is taken only in the pose in which it lands, even where a step makes it on the face. Some have a form that is lower by 0.2 to about 2 eV, so such a step can be far too slow. A larger ligand breaks down only by the one or two routes that a rough search with the learned potential PET-MAD found easiest, and takes H in one order. That choice matters: for one Ru precursor, adding other cycles' carbon fragments cut the growth 7 to 600 times, and the precursor's own deposition thousands of times.", "rates": "Harmonic transition-state theory, on the adsorbates' own modes less a saddle's lowest, with those under 50 cm⁻¹ raised to that, and ideal gases with their full entropy. There's no tunnelling, and equivalent paths count once. Diffusion and a molecule's landing in its adsorbed state are assumed to have no barrier. An atom joins or leaves a solid, with no barrier, as a bare adatom. On a flat face a lone one usually lies well above the solid, so the last ligand may leave more easily at a real step or island. A metal atom can also do so with one of the face's O, as at a kink, and in a further run with one halogen. Either can give etching, which may or may not be real. Where DFT's layers of a compound film's own elements, or of Al or Zn, gather into islands, atoms also pass straight between those and the solids, which can speed etching as well as growth, though a step's values are a lone adatom's. Other atoms first have to leave theirs.", "simulation": "Our own mean-field rate equations, with 15 sites a nm² and nothing fitted to measurements, ran from the clean face for up to 100 cycles. Residues can go on building up for thousands, so even a growth that isn't marked as still changing may later fall, or stop. By-products never return, one with a metal, Si or B but no C or H leaves no faster than its vapour pressure in that functional allows (where it isn't also a reactant, and the calculated solids and 100 Pa of O2 can make it up; RPBE's is often many powers of ten above the others', and can give false etching), and the face keeps its structure. In a cycle, residues stay on top and block the face, and a solid that their chemical potentials favour is only noted. The precursor was also run by itself, on the steps that all its cycles on this face share, and once more with its metal's carbides, nitrides, oxides and phosphides free to grow and one atomic layer of the film within reach. Any carbon of its own can also become graphite, with no barrier, in a third such run, and in no other. In those three its own O, and its N except on a nitride, are crowded as its other fragments are. No other solid has a surface of its own, so the model can miss the growth of an oxide that ends a real window. The cycles ended sooner only where they repeated exactly, or were very slow to integrate. Any others are marked as still changing if their deposit varied by over 5% plus 0.005 atoms a nm² in the last 30, unless they swing. A swing's mean can depend on the time steps. Si or B that nothing takes up stays adsorbed, so its dose limits itself by assumption. Bare foreign adatoms that are under 1e-20 a site name no solid, unless the face also holds islands of them, or bare carbon chains.", "crowding": "A fragment's binding weakens as in DFT's layers of it, or of one with the same two or more atoms other than H, and steeply beyond the densest, which a small cell can make too sharp for a large ligand. Any other, and NH3, is raised by the layer's spreading pressure times its van der Waals footprint, and if it's volatile by at most its binding. Any attraction in DFT's layers is left out, unless single atoms gather into islands. A gas with a calculated vapour pressure counts as volatile above 1e-4 Pa, a sharp switch that can itself start or stop the growth. Only this cycle's own layers lend their curves, so another cycle on this face may crowd the same fragment differently. A molecule that may lie on top of the layer takes almost no room, so one that evaporates slowly can pile up past a layer. A metal complex's saddle is raised as its reactants are, and any other by the mean of its two sides. There are no hydrogen bonds between unlike species, so NH3 and H2O are hindered too much. In 5678 of our rev-vdW-DF2 calculations of a fragment or a saddle in a layer of another, made after this rule was chosen, the mean rise was 0.52 eV, and 0.80 eV by this rule, whose mean error was 0.50 eV (77% of the rises' mean size). 40% of those layers were of O, CO, Cl or F, and 75% on pure metals. A full layer can jam, since a step's products need their whole size in it, which can give a false lack of growth. Growth can be very sensitive to those sizes: making one residue 7% smaller cut one cycle's a hundredfold, and giving fragments that differ only in H their own sizes, in place of one, moved some onsets by over 200 K, in several functionals alike. The model also assumes that H crowds only H, that bare metal atoms crowd only each other, that a co-reactant's own O, N, halogen, Si, B, Al or Zn species crowd only each other (but for O beside a halide or oxide precursor), and that all the rest crowd each other. In DFT's layers those groups do crowd each other. The assumption stands in for a real layer's defects and for reactions on top of it, so the groups' amounts can add up to more than a real face holds. One further run has a single group. Where a layer was calculated in two cells, and its lone fragment binds more strongly in the wider one than in the narrower, that gain is left out, as is any smaller repulsion. B with one or two H or halogens and no layer of its own is assumed to be crowded as B is, since by its footprint a full layer of B could never leave."}, "checks_against_measurements": ["This model missed our pass mark against published processes (70% of each outcome right, and temperatures within 50 K, better than guessing their median and 75% in order). So did an earlier version, whose cases guided its changes. It ran at its own doses, on flat faces, and is fitted to no case, but wasn't built blind to any. Growth counted, self-limited or not, at any temperature that the paper tried, unless one foreign solid stayed favoured. The figures are rev-vdW-DF2's. Its new cases are too few for a pass. Of 6 processes that grew the metal, it grew it in 3, but all of those are just old cases with one more dose. In 6 that grew an oxide or a nitride, it grew no metal, but nothing else either. For 7 precursors, its temperatures of decomposition were a mean 219 K from the published ones (42% of the absolute temperature; +162 K with its sign), or 120 K (23%; +40 K) if their carbon can become graphite, against 85 K for guessing their median. Many of the published ones are only upper bounds, and one is disputed. On the old cases, which are no test of the changes, it grew the metal in 19 of the 24 that did (RPBE in 4, and rev-vdW-DF2 in 2 if every adsorbate crowds every other), and wrongly in 3 of the 11 that didn't. It was off by 78 K (16%; +58 K) in 18 lowest reported temperatures of growth, against 47 K for guessing, and by 267 K (50%; +255 K) in 8 of decomposition, or 126 K (24%; +37 K) with graphite, against 86 K. Temperatures outside 50 to 650 °C count as those ends, and without graphite 9 of the 15 precursors didn't decompose below 650 °C. Most of the processes that grew the metal burn the ligands of Ru, Rh or Ir, and none confirms the model's growth from a chloride, or of a silicide or an aluminide.", "The model also missed our pass mark on published processes for Co, Cu, Ni, Pt, W and four nitrides, with no silicide or aluminide among them. They were listed beforehand, but the model was then changed after runs on closely related cycles, and a few weren't calculated. In rev-vdW-DF2 it grew the metal in 13 of 15 that did (7 if every adsorbate crowds every other, and 4 in RPBE), though two of those were only a Cu precursor's own decomposition. The count stayed at 13 until more of nitrogen's steps were added, which made it 14, but that came after these results had been seen, so the gain is no test. It grew the metal in just 2 of 12 more that had been set aside as poorer tests. It grew a conducting nitride in 2 of 10 that did, and only from 450 °C. Of 28 that gave an oxide, another nitride or nothing, it wrongly grew the conductor in 11 (4 with that crowding), and nothing in 14. With O₂ or O₃ as the only co-reactant, all 12 processes of Co, Cu, Ni and W really gave oxides, but it gave the metal in 7. It was off by a mean 122 K (23% of the absolute temperature; +89 K with its sign) in 11 lowest reported temperatures of growth, most of all on the nitrides, against 79 K for guessing their median. In 11 temperatures of decomposition, many only bounds and none on Cu or Ni, it was off by 264 K (51%; +264 K), or 135 K (26%; +84 K) with graphite, against 66 K. Those figures count as 650 °C the 2 that didn't grow below that, and the 7 that didn't decompose (1 with graphite).", "Against the tabulated enthalpies of 26 whole reactions of 12 precursors (halides, carbonyls and RuO₄), for each molecule of precursor, the mean absolute error was 1.57 eV (47% of the mean size) in rev-vdW-DF2, 1.59 (47%) in r²SCAN+rVV10, 1.94 (57%) in optB88-vdW and 1.76 (52%) in RPBE. Every one was too far uphill in every method, so the methods' spread doesn't show this error. VASP repeated three of them in all but RPBE, and was a further 0.05 to 0.36 eV uphill (2% to 13% of the error). In rev-vdW-DF2, 93 differences between them of over 0.3 eV (5.1 on average) were 15% off, and 95% had the right sign. So rev-vdW-DF2 missed our pass mark (0.5 eV and 15%). For 3 that burn two precursors' ligands, the mean absolute error was 5.53 eV (8.9% of the mean size) in rev-vdW-DF2, 4.46 (7.1%) in r²SCAN+rVV10, 5.67 (9.1%) in optB88-vdW and 4.88 (7.8%) in RPBE. So rev-vdW-DF2 missed our pass mark (the same).", "Against 15 barriers of small molecules on Ru, Rh, Ir and NiAl, derived from measurements (three are those of functionals that match molecular beams, one of them RPBE), the mean absolute error was 0.41 eV (46% of the mean size) in rev-vdW-DF2, 0.50 (55%) in r²SCAN+rVV10, 0.35 (39%) in optB88-vdW and 0.16 (18%) in RPBE. On average rev-vdW-DF2 put the 7 from the gas 0.56 eV (77%) too low, the 5 splittings on the surface 0.29 eV (31%) too low and the 3 recombinations 0.28 eV (22%) too high. In rev-vdW-DF2, 29 differences between them of over 0.2 eV (0.87 on average) were 58% off, and 86% had the right sign. So rev-vdW-DF2 missed our pass mark (0.2 eV and 25%, with differences under 50% off and 85% right in sign). RPBE met it. Trends between faces are barely tested. No measured case had a halogen, a precursor or a large ligand, or was on Mo or a silicide.", "Against 9 binding energies of H, O and small molecules on Ru, Rh and Ir, derived from measurements, the mean absolute error was 0.33 eV (29% of the mean size) in rev-vdW-DF2, 0.49 (43%) in r²SCAN+rVV10, 0.33 (29%) in optB88-vdW and 0.29 (25%) in RPBE. In rev-vdW-DF2, all of them were too strong. RPBE's error is mostly that of NH₃ and two alkanes, which it binds too weakly or not at all. In rev-vdW-DF2, 7 differences between them of over 0.2 eV (0.61 on average) were 25% off, and 100% had the right sign. So rev-vdW-DF2 missed our pass mark (0.2 eV and 25%, with differences under 50% off and 85% right in sign). Trends between faces are barely tested. No measured case had a halogen, a precursor or a large ligand, or was on Mo or a compound."], "this_network": {"fragments": 56, "steps": {"with a saddle": 88, "left out for want of a value": 1}, "layers": 14, "left_out": ["Mo(N(CH3)2)4* + H* → Mo(N(CH3)2)3* + HN(CH3)2*"]}, "how_steps_are_given": "Each functional's list is the reaction energy and the barrier (electronic, in eV), and log10 of the rate constant per second at 200, 300 and 400 °C. All are for the bare face, and count from reactants that lie apart, so crowding changes them. A rate is the constant times each reactant's coverage, and a landing's is for one site at its dose's pressure. The bonds and the prefactor are rev-vdW-DF2's, and the prefactor goes with the electronic barrier at 300 °C. The lists of fastest steps rank only scissions, chosen transfers and desorption, and not additions or most other reverse steps, which may be faster.", "cycle": {"simulation": "rev-vdW-DF2's at 400 °C", "outcome": "no growth of Mo, with solid B favoured", "route": "A closed route for one unit of film, which doesn't run at any useful rate. It's pieced together from the commonest steps in any of that simulation's cycles, with a preference for taking up a co-reactant and for ordinary by-products.", "net": {"reaction": "Mo(N(CH3)2)4(g) + 3 BH3(g) → Mo(s) + 3 BH2N(CH3)2(g) + 1/2 H2(g) + 1/2 N2(g) + 2 CH4(g)", "electronic energy, and free energy at 200, 300 and 400 °C with each gas at 1 bar, in eV": {"rev-vdW-DF2": [-7.72, -8.74, -8.98, -9.21], "r²SCAN+rVV10": [-7.8, -8.81, -9.05, -9.29], "optB88-vdW": [-7.45, -8.46, -8.7, -8.94], "RPBE": [-7.99, -9.0, -9.24, -9.47]}, "agreement": "The functionals agree on the sign at 300 °C, where they differ by up to 0.54 eV, or 6% of its mean size.", "by_other_methods": {"about": "Enthalpy at 298 K, partly from measurement. The gases and the solid's free atoms are in each method, in Gaussians, with rev-vdW-DF2's vibrations. The atoms condense by their elements' measured enthalpies of sublimation (CRC Handbook, 2000), and a compound forms from its elements in rev-vdW-DF2. It has no spin–orbit coupling, whose lowering of a heavy atom would put deposition further downhill. No rate or simulation uses it. Against the tabulated enthalpies of 12 reductions of gaseous halides and oxides by H₂, the mean absolute error was 0.46 eV (20% of the mean size) in ωB97M-V, 0.55 (23%) in ωB97M(2) and 0.35 (15%) in CCSD(T). So ωB97M-V missed our pass mark (0.5 eV and 15%). On the 26 reactions by which the slabs' methods were checked, the mean absolute error was 0.72 eV (21% of the mean size) in ωB97M-V, 0.85 (25%) in ωB97M(2) and 0.32 (9.4%) in CCSD(T). On the 3 that burn ligands, the mean absolute error was 1.68 eV (2.7% of the mean size) in ωB97M-V, 1.68 (2.7%) in ωB97M(2) and 0.32 (2.1%) in CCSD(T) (on the 1 that gave a value). No scored case had Rh or Ir.", "enthalpy_at_25_°C_eV": {"CCSD(T)": -8.36, "ωB97M-V": -8.61, "ωB97M(2)": -8.28}}}, "doses": [{"dose": "Mo(N(CH3)2)4", "sum": "Mo(N(CH3)2)4(g) + 3 B* → Mo(s) + 3 BH2N(CH3)2(g) + 1/2 N2(g) + C2*", "steps": [{"step": "Mo(N(CH3)2)4(g) → Mo(N(CH3)2)4*", "rev-vdW-DF2": [-3.58, 0.0, 3.7, 3.6, 3.6], "r²SCAN+rVV10": [-4.0, 0.0, 3.7, 3.6, 3.6], "optB88-vdW": [-3.58, 0.0, 3.7, 3.6, 3.6], "RPBE": [-0.41, 0.0, -1.1, -1.6, -2.0]}, {"step": "Mo(N(CH3)2)4* → Mo(N(CH3)2)3* + N(CH3)2*", "rev-vdW-DF2": [-3.11, 0.01, 12.4, 12.4, 12.5], "r²SCAN+rVV10": [-3.28, 0.02, 12.3, 12.4, 12.4], "optB88-vdW": [-3.07, 0.0, 12.5, 12.6, 12.6], "RPBE": [-3.34, 0.0, 12.9, 12.9, 12.8], "bonds_at_the_saddle": "Mo–N 2.57 Å", "log10_prefactor": 12.6}, {"step": "Mo(N(CH3)2)3* → Mo(N(CH3)2)2* + N(CH3)2*", "rev-vdW-DF2": [-0.51, 0.08, 12.1, 12.3, 12.3], "r²SCAN+rVV10": [-0.63, 0.09, 12.0, 12.1, 12.3], "optB88-vdW": [-0.45, 0.07, 12.2, 12.4, 12.4], "RPBE": [-0.52, 0.0, 13.0, 13.0, 13.0], "bonds_at_the_saddle": "Mo–N 2.74 Å", "log10_prefactor": 13.0}, {"step": "Mo(N(CH3)2)2* → Mo(N(CH3)2)* + N(CH3)2*", "rev-vdW-DF2": [0.08, 0.48, 8.6, 9.5, 10.1], "r²SCAN+rVV10": [0.01, 0.53, 8.2, 9.1, 9.8], "optB88-vdW": [0.11, 0.46, 8.9, 9.7, 10.3], "RPBE": [0.2, 0.41, 9.4, 10.2, 10.7], "bonds_at_the_saddle": "Mo–N 3.69 Å", "log10_prefactor": 13.7}, {"step": "Mo(N(CH3)2)* → Mo(CH3NCH2)* + H*", "rev-vdW-DF2": [-0.02, 0.55, 8.1, 8.9, 9.5], "r²SCAN+rVV10": [-0.1, 0.54, 8.2, 9.0, 9.6], "optB88-vdW": [0.04, 0.63, 7.2, 8.2, 8.9], "RPBE": [0.2, 0.62, 7.4, 8.3, 9.0], "bonds_at_the_saddle": "C–H 1.56 Å", "log10_prefactor": 13.8}, {"step": "Mo(CH3NCH2)* → Mo* + CH3NCH2*", "rev-vdW-DF2": [-0.06, 0.65, 6.1, 7.4, 8.3], "r²SCAN+rVV10": [-0.03, 0.71, 5.5, 6.8, 7.8], "optB88-vdW": [-0.06, 0.61, 6.5, 7.7, 8.5], "RPBE": [0.01, 0.52, 7.5, 8.5, 9.2], "bonds_at_the_saddle": "Mo–N 2.76 Å", "log10_prefactor": 13.1}, {"step": "CH3NCH2* → CH3NCH* + H*", "rev-vdW-DF2": [-0.12, 0.51, 9.1, 9.9, 10.4], "r²SCAN+rVV10": [-0.21, 0.52, 9.0, 9.8, 10.3], "optB88-vdW": [-0.04, 0.55, 8.7, 9.5, 10.1], "RPBE": [0.03, 0.49, 9.3, 10.1, 10.5], "bonds_at_the_saddle": "C–H 1.62 Å", "log10_prefactor": 14.3}, {"step": "CH3NCH* → CH3NC* + H*", "rev-vdW-DF2": [-0.39, 0.32, 10.4, 10.8, 11.1], "r²SCAN+rVV10": [-0.42, 0.34, 10.2, 10.7, 11.0], "optB88-vdW": [-0.38, 0.37, 9.9, 10.4, 10.8], "RPBE": [-0.42, 0.34, 10.2, 10.7, 11.0], "bonds_at_the_saddle": "C–H 1.44 Å", "log10_prefactor": 13.7}, {"step": "CH3NC* → CH2NC* + H*", "rev-vdW-DF2": [-0.07, 0.69, 6.4, 7.5, 8.2], "r²SCAN+rVV10": [-0.15, 0.68, 6.6, 7.6, 8.3], "optB88-vdW": [-0.03, 0.78, 5.5, 6.7, 7.6], "RPBE": [0.06, 0.85, 4.8, 6.1, 7.1], "bonds_at_the_saddle": "C–H 1.49 Å", "log10_prefactor": 13.6}, {"step": "CH2NC* → CHNC* + H*", "rev-vdW-DF2": [-0.32, 0.39, 10.1, 10.6, 10.9], "r²SCAN+rVV10": [-0.38, 0.38, 10.1, 10.6, 11.0], "optB88-vdW": [-0.3, 0.44, 9.6, 10.1, 10.6], "RPBE": [-0.4, 0.35, 10.5, 10.9, 11.2], "bonds_at_the_saddle": "C–H 1.51 Å", "log10_prefactor": 14.0}, {"step": "CHNC* → CN* + CH*", "rev-vdW-DF2": [-0.98, 0.66, 6.6, 7.7, 8.6], "r²SCAN+rVV10": [-1.08, 0.63, 6.9, 8.0, 8.8], "optB88-vdW": [-0.92, 0.7, 6.1, 7.3, 8.2], "RPBE": [-0.73, 0.83, 4.8, 6.2, 7.3], "bonds_at_the_saddle": "N–C 1.79 Å", "log10_prefactor": 13.5}, {"step": "CN* → C* + N*", "rev-vdW-DF2": [-0.18, 0.78, 5.0, 6.4, 7.4], "r²SCAN+rVV10": [-0.16, 0.86, 4.1, 5.7, 6.8], "optB88-vdW": [-0.2, 0.79, 5.0, 6.4, 7.4], "RPBE": [-0.17, 0.79, 4.9, 6.3, 7.3], "bonds_at_the_saddle": "C–N 1.98 Å", "log10_prefactor": 13.3}, {"step": "CH* → C* + H*", "rev-vdW-DF2": [0.03, 0.78, 6.3, 7.5, 8.4], "r²SCAN+rVV10": [-0.04, 0.78, 6.2, 7.5, 8.4], "optB88-vdW": [0.02, 0.84, 5.6, 7.0, 7.9], "RPBE": [0.0, 0.78, 6.3, 7.5, 8.4], "bonds_at_the_saddle": "C–H 1.49 Å", "log10_prefactor": 14.4}, {"step": "B* + H* → BH*", "times": "3", "rev-vdW-DF2": [-0.05, 0.43, 8.0, 8.8, 9.3], "r²SCAN+rVV10": [0.05, 0.47, 7.5, 8.4, 9.0], "optB88-vdW": [-0.07, 0.46, 7.7, 8.5, 9.1], "RPBE": [-0.03, 0.47, 7.6, 8.4, 9.0], "bonds_at_the_saddle": "B–H 1.86 Å", "log10_prefactor": 12.5}, {"step": "BH* + H* → BH2*", "times": "3", "rev-vdW-DF2": [-0.14, 0.32, 8.4, 9.0, 9.5], "r²SCAN+rVV10": [-0.1, 0.37, 8.0, 8.7, 9.1], "optB88-vdW": [-0.12, 0.37, 7.9, 8.6, 9.1], "RPBE": [-0.09, 0.38, 7.8, 8.5, 9.0], "bonds_at_the_saddle": "B–H 1.82 Å", "log10_prefactor": 11.9}, {"step": "N(CH3)2* + BH2* → BH2N(CH3)2*", "times": "3", "rev-vdW-DF2": [0.28, 0.83, 3.5, 5.1, 6.2], "r²SCAN+rVV10": [0.42, 1.01, 1.6, 3.5, 4.9], "optB88-vdW": [0.27, 0.81, 3.7, 5.2, 6.3], "RPBE": [0.26, 0.69, 5.0, 6.3, 7.2], "bonds_at_the_saddle": "B–N 2.21 Å", "log10_prefactor": 12.4}, {"step": "BH2N(CH3)2* → BH2N(CH3)2(g)", "times": "3", "rev-vdW-DF2": [1.92, 1.92, -2.9, 0.6, 3.1], "r²SCAN+rVV10": [2.22, 2.22, -6.1, -1.9, 0.9], "optB88-vdW": [1.78, 1.78, -1.4, 1.9, 4.2], "RPBE": [0.77, 0.77, 9.4, 10.8, 11.8], "log10_prefactor": 17.5}, {"step": "2 C* → C2*", "rev-vdW-DF2": [-0.78, 1.27, -0.8, 1.6, 3.3], "r²SCAN+rVV10": [-0.82, 1.28, -0.8, 1.6, 3.2], "optB88-vdW": [-0.76, 1.18, 0.2, 2.4, 4.0], "RPBE": [-0.76, 1.16, 0.5, 2.6, 4.2], "bonds_at_the_saddle": "C–C 3.21 Å", "log10_prefactor": 12.8}, {"step": "2 N* → N2*", "times": "1/2", "rev-vdW-DF2": [1.75, 1.91, -6.9, -3.4, -0.9], "r²SCAN+rVV10": [1.78, 1.98, -7.8, -4.1, -1.5], "optB88-vdW": [1.78, 1.94, -7.2, -3.7, -1.1], "RPBE": [1.71, 1.89, -6.8, -3.3, -0.8], "bonds_at_the_saddle": "N–N 1.68 Å", "log10_prefactor": 13.3}, {"step": "N2* → N2(g)", "times": "1/2", "rev-vdW-DF2": [1.41, 1.41, 1.6, 4.1, 5.9], "r²SCAN+rVV10": [1.54, 1.54, 0.1, 2.9, 4.9], "optB88-vdW": [1.26, 1.26, 3.2, 5.4, 7.0], "RPBE": [0.43, 0.43, 12.0, 12.7, 13.1], "log10_prefactor": 16.5}, {"step": "Mo* → Mo(s)", "reaction_energy_eV": {"rev-vdW-DF2": -0.21, "r²SCAN+rVV10": -0.24, "optB88-vdW": -0.19, "RPBE": -0.17}}]}, {"dose": "B2H6", "sum": "3 BH3(g) + C2* → 1/2 H2(g) + 2 CH4(g) + 3 B*", "steps": [{"step": "BH3(g) → BH3*", "times": "3", "rev-vdW-DF2": [-2.84, 0.0, 0.8, 2.4, 3.6], "r²SCAN+rVV10": [-3.1, 0.0, 0.1, 1.9, 3.2], "optB88-vdW": [-2.64, 0.0, 1.4, 2.9, 4.0], "RPBE": [-2.29, 0.0, 1.3, 2.9, 4.0]}, {"step": "C2* → 2 C*", "rev-vdW-DF2": [0.78, 2.05, -8.8, -5.0, -2.3], "r²SCAN+rVV10": [0.82, 2.1, -9.3, -5.4, -2.7], "optB88-vdW": [0.76, 1.94, -7.6, -4.0, -1.5], "RPBE": [0.76, 1.92, -7.4, -3.8, -1.3], "bonds_at_the_saddle": "C–C 3.21 Å", "log10_prefactor": 13.1}, {"step": "BH3* → BH2* + H*", "times": "3", "rev-vdW-DF2": [-0.24, 0.27, 10.8, 11.2, 11.5], "r²SCAN+rVV10": [-0.31, 0.26, 10.8, 11.3, 11.6], "optB88-vdW": [-0.23, 0.3, 10.4, 10.9, 11.3], "RPBE": [-0.27, 0.27, 10.8, 11.2, 11.5], "bonds_at_the_saddle": "B–H 1.66 Å", "log10_prefactor": 13.6}, {"step": "BH2* → BH* + H*", "times": "3", "rev-vdW-DF2": [0.14, 0.47, 8.8, 9.6, 10.2], "r²SCAN+rVV10": [0.1, 0.46, 8.9, 9.6, 10.2], "optB88-vdW": [0.12, 0.49, 8.6, 9.4, 10.0], "RPBE": [0.09, 0.47, 8.7, 9.5, 10.1], "bonds_at_the_saddle": "B–H 1.82 Å", "log10_prefactor": 13.7}, {"step": "BH* → B* + H*", "times": "3", "rev-vdW-DF2": [0.05, 0.48, 7.9, 8.6, 9.2], "r²SCAN+rVV10": [-0.05, 0.43, 8.4, 9.1, 9.6], "optB88-vdW": [0.07, 0.53, 7.4, 8.2, 8.8], "RPBE": [0.03, 0.5, 7.6, 8.4, 9.0], "bonds_at_the_saddle": "B–H 1.86 Å", "log10_prefactor": 12.8}, {"step": "C* + H* → CH*", "times": "2", "rev-vdW-DF2": [-0.03, 0.75, 5.6, 7.0, 7.9], "r²SCAN+rVV10": [0.04, 0.82, 4.9, 6.4, 7.4], "optB88-vdW": [-0.02, 0.82, 4.9, 6.4, 7.4], "RPBE": [0.0, 0.77, 5.4, 6.8, 7.8], "bonds_at_the_saddle": "C–H 1.49 Å", "log10_prefactor": 13.6}, {"step": "CH* + H* → CH2*", "times": "2", "rev-vdW-DF2": [0.5, 0.77, 4.8, 6.3, 7.2], "r²SCAN+rVV10": [0.56, 0.82, 4.3, 5.8, 6.9], "optB88-vdW": [0.43, 0.84, 4.1, 5.6, 6.7], "RPBE": [0.35, 0.78, 4.7, 6.1, 7.1], "bonds_at_the_saddle": "C–H 1.43 Å", "log10_prefactor": 13.0}, {"step": "CH2* + H* → CH3*", "times": "2", "rev-vdW-DF2": [0.08, 0.78, 4.5, 5.9, 6.9], "r²SCAN+rVV10": [0.08, 0.85, 3.8, 5.3, 6.4], "optB88-vdW": [0.07, 0.83, 3.9, 5.4, 6.5], "RPBE": [0.05, 0.82, 4.0, 5.5, 6.6], "bonds_at_the_saddle": "C–H 1.61 Å", "log10_prefactor": 12.8}, {"step": "CH3* + H* → CH4*", "times": "2", "rev-vdW-DF2": [0.36, 1.0, 3.0, 5.0, 6.3], "r²SCAN+rVV10": [0.49, 1.17, 1.3, 3.5, 5.1], "optB88-vdW": [0.31, 1.01, 3.0, 4.9, 6.3], "RPBE": [0.09, 0.86, 4.6, 6.2, 7.4], "bonds_at_the_saddle": "C–H 1.59 Å", "log10_prefactor": 13.8}, {"step": "CH4* → CH4(g)", "times": "2", "rev-vdW-DF2": [0.18, 0.18, 11.3, 11.5, 11.6], "r²SCAN+rVV10": [0.27, 0.27, 10.4, 10.7, 10.9], "optB88-vdW": [0.2, 0.2, 11.1, 11.3, 11.4], "RPBE": [-0.12, 0.0, 13.0, 13.1, 13.1], "log10_prefactor": 13.1}, {"step": "2 H* → H2*", "times": "1/2", "rev-vdW-DF2": [0.9, 1.0, 2.9, 4.7, 6.0], "r²SCAN+rVV10": [1.05, 1.12, 1.6, 3.7, 5.1], "optB88-vdW": [0.91, 1.03, 2.6, 4.5, 5.8], "RPBE": [0.9, 1.0, 2.9, 4.7, 6.0], "bonds_at_the_saddle": "H–H 1.21 Å", "log10_prefactor": 13.5}, {"step": "H2* → H2(g)", "times": "1/2", "rev-vdW-DF2": [0.22, 0.22, 12.4, 12.7, 12.9], "r²SCAN+rVV10": [0.3, 0.3, 11.6, 12.0, 12.3], "optB88-vdW": [0.19, 0.19, 12.8, 13.0, 13.1], "RPBE": [0.03, 0.03, 13.0, 13.1, 13.1], "log10_prefactor": 14.7}]}]}, "competing_reactions": {"fastest_steps_of_each_reactant_and_ligand": {"Mo(N(CH3)2)4*": [{"step": "Mo(N(CH3)2)4* → Mo(N(CH3)2)3* + N(CH3)2*", "values": "as above"}, {"step": "Mo(N(CH3)2)4* → Mo(CH3NCH2)(N(CH3)2)3* + H*", "rev-vdW-DF2": [-1.06, 0.31, 11.3, 11.5, 11.7], "r²SCAN+rVV10": [-1.22, 0.33, 11.1, 11.4, 11.5], "optB88-vdW": [-0.95, 0.33, 11.2, 11.4, 11.6], "RPBE": [-0.78, 0.28, 11.7, 11.8, 11.9], "bonds_at_the_saddle": "C–H 1.52 Å", "log10_prefactor": 14.3}, {"step": "Mo(N(CH3)2)4* → Mo(N(CH3)2)4(g)", "rev-vdW-DF2": [3.58, 3.58, -16.0, -9.5, -4.9], "r²SCAN+rVV10": [4.0, 4.0, -20.5, -13.2, -8.1], "optB88-vdW": [3.58, 3.58, -16.0, -9.5, -4.9], "RPBE": [0.41, 0.41, 13.0, 13.1, 13.1], "log10_prefactor": 22.0}], "BH3*": [{"step": "BH3* → BH2* + H*", "values": "as above"}, {"step": "BH3* → BH3(g)", "rev-vdW-DF2": [2.84, 2.84, -13.5, -8.2, -4.6], "r²SCAN+rVV10": [3.1, 3.1, -16.3, -10.5, -6.5], "optB88-vdW": [2.64, 2.64, -11.3, -6.5, -3.1], "RPBE": [2.29, 2.29, -7.6, -3.4, -0.5], "log10_prefactor": 16.7}], "N(CH3)2*": [{"step": "N(CH3)2* → CH3NCH2* + H*", "rev-vdW-DF2": [-0.3, 0.61, 7.2, 8.2, 8.8], "r²SCAN+rVV10": [-0.33, 0.66, 6.7, 7.7, 8.5], "optB88-vdW": [-0.26, 0.68, 6.5, 7.6, 8.4], "RPBE": [-0.24, 0.64, 6.9, 7.9, 8.6], "bonds_at_the_saddle": "C–H 1.55 Å", "log10_prefactor": 13.6}]}, "the_precursor_alone": {"about": "One dose and purge of the precursor on the clean face at 400 °C, in rev-vdW-DF2's simulation.", "gases_given_off_less_taken_up_per_nm2": {"H2(g)": 17, "N2(g)": 2.8, "Mo(N(CH3)2)4(g)": -1.5, "CH3NCH2(g)": 0.35}, "left_on_each_nm2": {"C2*": 5.7, "Mo*": 0.97, "N*": 0.13, "C*": 0.051}, "one_of_its_routes": "Mo(N(CH3)2)4(g) → Mo(s) + 12 H2(g) + 2 N2(g) + 4 C2*", "steps": [{"step": "Mo(N(CH3)2)4(g) → Mo(N(CH3)2)4*", "values": "as above"}, {"step": "Mo(N(CH3)2)4* → Mo(N(CH3)2)3* + N(CH3)2*", "values": "as above"}, {"step": "Mo(N(CH3)2)3* → Mo(N(CH3)2)2* + N(CH3)2*", "values": "as above"}, {"step": "Mo(N(CH3)2)2* → Mo(CH3NCH2)(N(CH3)2)* + H*", "rev-vdW-DF2": [-0.17, 0.47, 9.4, 10.0, 10.5], "r²SCAN+rVV10": [-0.28, 0.49, 9.1, 9.8, 10.3], "optB88-vdW": [-0.06, 0.55, 8.6, 9.3, 9.9], "RPBE": [0.01, 0.57, 8.3, 9.1, 9.7], "bonds_at_the_saddle": "C–H 1.57 Å", "log10_prefactor": 14.1}, {"step": "Mo(CH3NCH2)(N(CH3)2)* → Mo(N(CH3)2)* + CH3NCH2*", "rev-vdW-DF2": [-0.05, 0.63, 6.5, 7.7, 8.6], "r²SCAN+rVV10": [-0.04, 0.69, 5.9, 7.2, 8.2], "optB88-vdW": [-0.08, 0.55, 7.3, 8.4, 9.2], "RPBE": [-0.04, 0.48, 8.2, 9.1, 9.8], "bonds_at_the_saddle": "Mo–N 2.76 Å", "log10_prefactor": 13.3}, {"step": "Mo(N(CH3)2)* → Mo(CH3NCH2)* + H*", "values": "as above"}, {"step": "Mo(CH3NCH2)* → Mo* + CH3NCH2*", "values": "as above"}, {"step": "N(CH3)2* → CH3NCH2* + H*", "times": "2", "values": "as above"}, {"step": "CH3NCH2* → CH3NCH* + H*", "times": "4", "values": "as above"}, {"step": "CH3NCH* → CH3NC* + H*", "times": "4", "values": "as above"}, {"step": "CH3NC* → CH2NC* + H*", "times": "4", "values": "as above"}, {"step": "CH2NC* → CHNC* + H*", "times": "4", "values": "as above"}, {"step": "CHNC* → CN* + CH*", "times": "4", "values": "as above"}, {"step": "CN* → C* + N*", "times": "4", "values": "as above"}, {"step": "CH* → C* + H*", "times": "4", "values": "as above"}, {"step": "2 C* → C2*", "times": "4", "values": "as above"}, {"step": "2 H* → H2*", "times": "12", "values": "as above"}, {"step": "H2* → H2(g)", "times": "12", "values": "as above"}, {"step": "2 N* → N2*", "times": "2", "values": "as above"}, {"step": "N2* → N2(g)", "times": "2", "values": "as above"}, {"step": "Mo* → Mo(s)", "values": "as above"}]}, "by_thermodynamics": {"about": "Each reactant's most favourable overall reaction by itself or with the film, whatever its rate, among the calculated solids and this network's gases, by rev-vdW-DF2's free energy at 300 °C.", "Mo(N(CH3)2)4": {"reaction": "23 Mo(s) + Mo(N(CH3)2)4(g) → 8 Mo2C(s) + 4 Mo2N(s) + 12 H2(g)", "electronic energy, and free energy at 200, 300 and 400 °C with each gas at 1 bar, in eV": {"rev-vdW-DF2": [-6.61, -15.47, -16.73, -18.03], "r²SCAN+rVV10": [-4.98, -13.84, -15.09, -16.4], "optB88-vdW": [-6.14, -14.99, -16.25, -17.55], "RPBE": [-2.38, -11.24, -12.49, -13.79]}, "agreement": "The functionals agree on the sign at 300 °C, where they differ by up to 4.24 eV, or 28% of its mean size."}, "B2H6": {"reaction": "2 Mo(s) + B2H6(g) → 2 MoB(s) + 3 H2(g)", "electronic energy, and free energy at 200, 300 and 400 °C with each gas at 1 bar, in eV": {"rev-vdW-DF2": [-2.15, -3.48, -3.68, -3.89], "r²SCAN+rVV10": [-2.09, -3.41, -3.61, -3.82], "optB88-vdW": [-1.77, -3.1, -3.3, -3.51], "RPBE": [-1.76, -3.09, -3.29, -3.5]}, "agreement": "The functionals agree on the sign at 300 °C, where they differ by up to 0.39 eV, or 11% of its mean size."}}, "decomposition_in_the_gas": {"method": "Single points in Gaussian bases in our DFT code, on PBE0-D3(BJ) structures, for the single steps that a search with the learned potential OrbMol-v2 found likeliest. Saddles have transition-state theory's rates, and bonds that break without one a ceiling, from rejoining at every collision. The rates are for 10 Pa of the vapour in 100 Pa of N2, and are forward ones alone, so less is lost where the products rejoin. Surfaces, chains and routes of several steps aren't counted, and can be far faster. Against 5 measured rates of silanes' and aluminium alkyls' eliminations at high pressure, the rates were off by a mean factor of 18.1 in ωB97M-V, 19.8 in PBE0-D3(BJ) and 86.0 in r²SCAN-D4. As free-energy barriers, in ωB97M-V, 8 differences between them of over 0.2 eV (0.68 on average) were 29% off, and 100% had the right sign. So ωB97M-V missed our pass mark (tenfold, with differences under 50% off and 85% right in sign). No transition metal's rate was checked, nor the slowing at low pressure. These rates aren't in the simulation.", "Mo(N(CH3)2)4": {"fastest_at_400_°C": "Mo(N(CH3)2)4 → Mo(N(CH3)2)3(CH3N) + CH3", "log10 of a ceiling on the calculated channels' forward rate per second at 200, 300 and 400 °C": {"ωB97M-V": [-1.0, 2.5, 5.1], "PBE0-D3(BJ)": [0.7, 4.1, 6.2], "r²SCAN-D4": [4.8, 6.6, 6.8], "ωB97M(2)": [0.7, 4.1, 6.2]}}, "B2H6": {"fastest_at_400_°C": "BH3 → BH + H2", "doubts": ["These are the rates of the route through single BH3 alone, and neither the vapour's rate nor a ceiling on it: at 300 °C it's mostly oligomers, which may decompose far faster by themselves.", "The splitting of B2H6 isn't counted as decomposition. In ωB97M-V, under 0.1% of the formula units in 10 Pa are single BH3 at 100 °C, and 12.3% at 400 °C. The total lacks their reactions with each other, and the oligomers' own channels."], "log10 of the calculated channels' forward rate per second at 200, 300 and 400 °C": {"ωB97M-V": [-31.9, -23.5, -17.6], "PBE0-D3(BJ)": [-34.6, -25.7, -19.4], "r²SCAN-D4": [-33.9, -25.1, -19.0], "ωB97M(2)": [-32.9, -24.3, -18.2], "CCSD(T)": [-30.6, -22.4, -16.6]}}}}, "simulated_growth": {"about": "Simulated every 25 °C. Growth is the metal's atoms a nm² in the last cycle, and counts from 0.15. It's unlimited, as in chemical vapour deposition, if it's over 30 or if a dose of the precursor by itself still deposits over a quarter as much after 200 to 1,900 s of it, on the shared steps, which lack any traps or routes that this cycle's add. That deposit may then still be changing, by tenfold or more. What one reactant deposits otherwise is named at about that share, and etching is a net loss of the metal. Such rates assume an endless supply of gas. Self-limited growth needn't be saturated, since the cycle may clear the residues that stop a reactant by itself. A window is where growth is self-limited, the metal's share of the deposit is within 9 at.% of the film's, the precursor doesn't go on depositing with its residues, and no foreign solid is named. One is named only if it's favoured at the end of every dose (in unlimited growth, of the precursor's), among the elements and the incomplete set of compounds, nearly all binary, that were calculated. The face also has to hold over one atom a nm² of each of its foreign elements, even if only in whole ligands, so a solid may be favoured within a window too. Of several, the one that gains most for each of its atoms is named, though another may be more stable. All four functionals put every checked deposition from a halide, a carbonyl or RuO4 too far uphill, by about half of its enthalpy's mean size, so a lack of growth, or etching, may be false even where they agree.", "doubt": "The precursor's carbon has no sink in the model's main runs, so any that stays shuts the face, and limits the growth by assumption. A lack of deposition by the precursor alone, or a window's upper end, is therefore no sign that it's stable. In the other limit, if its carbon can also become graphite with no barrier, which may be too easy, the precursor alone first goes on depositing at 225 °C in rev-vdW-DF2. Only bare C atoms and chains become graphite, so any other fragments can jam the face, and delay that by over 100 K. Near or below the simulated amounts of B*, DFT's layers rebuild the face or react, so their saturation is unsure, and a real face may go on reacting.", "rev-vdW-DF2": {"outcomes": {"50 °C": "no growth of Mo, with solid C favoured", "75 to 150 °C": "no growth of Mo, with solid BN favoured", "175 to 650 °C": "no growth of Mo, with solid B favoured"}, "°C": [100, 150, 200, 250, 300, 350, 400], "Mo in a cycle": [0, 0, 0.0076, 0, 0, 0, 0], "Mo from the precursor alone, with no sink for its carbon": [0, 0, 0.0052, 0.016, 0.0051, 0, 0], "Mo from the precursor alone, if its residues can form solids, and its carbon graphite, with no barrier": [0.013, 0.007, 0.056, 0.54, 3.3, 11, 14], "C left in broken ligands by its first dose": [9.5, 8.7, 7.9, 7.2, 7.8, 10, 11], "at_400_°C_where_the_cycles_give_no_growth": {"left_on_each_nm2": {"B*": 25, "C2*": 5.8, "Mo*": 0.97}, "most_limiting_step": "None was confirmed. Making Mo(N(CH3)2)4* → Mo(N(CH3)2)3* + N(CH3)2* ten times faster both ways raises the growth a few cycles later from 0.00068 to 0.0025, the most of 13 tried that pile up no residue, but that gain fades. Over the last 20 of 200 more cycles the mean growth is 0.00019 with that haste, and 0.00012 without. No other step was followed so long."}}, "r²SCAN+rVV10": {"outcomes": {"50 °C": "no growth of Mo, with solid C favoured", "75 to 150 °C": "no growth of Mo, with solid BN favoured", "175 to 650 °C": "no growth of Mo, with solid B favoured"}, "°C": [100, 150, 200, 250, 300, 350, 400], "Mo in a cycle": [0, 0, 0, 0.0054, 0, 0, 0], "Mo from the precursor alone, with no sink for its carbon": [0, 0, 0, 0, 0.0067, 0, 0], "Mo from the precursor alone, if its residues can form solids, and its carbon graphite, with no barrier": [0.023, 0.0077, 0.015, 0.21, 1.6, 6.7, 12], "C left in broken ligands by its first dose": [8.6, 8.6, 8.4, 7.8, 8.0, 9.1, 11], "at_400_°C_where_the_cycles_give_no_growth": {"left_on_each_nm2": {"B*": 25, "C2*": 5.8, "Mo*": 0.56}, "most_limiting_step": "None was confirmed. Making Mo(N(CH3)2)4* → Mo(N(CH3)2)3* + N(CH3)2* ten times faster both ways raises the growth a few cycles later from 8.5e-05 to 0.00052, the most of 12 tried that pile up no residue, but that gain fades. Over the last 20 of 200 more cycles the mean growth is 4.4e-05 with that haste, and 2.5e-05 without. No other step was followed so long."}}, "optB88-vdW": {"outcomes": {"50 to 175 °C": "no growth of Mo, with solid BN favoured", "200 to 650 °C": "no growth of Mo, with solid B favoured"}, "°C": [100, 150, 200, 250, 300, 350, 400], "Mo in a cycle": [0, 0, 0.012, 0.01, 0, 0, 0], "Mo from the precursor alone, with no sink for its carbon": [0, 0, 0, 0.028, 0.012, 0, 0], "Mo from the precursor alone, if its residues can form solids, and its carbon graphite, with no barrier": [0.049, 0.044, 0.053, 0.33, 1.7, 9.3, 42], "still_changing_in_the_last_cycle": "200 °C", "C left in broken ligands by its first dose": [9.7, 9.0, 8.7, 7.3, 7.7, 9.5, 11], "at_400_°C_where_the_cycles_give_no_growth": {"left_on_each_nm2": {"B*": 24, "C2*": 5.8, "Mo*": 1.2}, "most_limiting_step": "None was confirmed. Making Mo(N(CH3)2)4* → Mo(N(CH3)2)3* + N(CH3)2* ten times faster both ways raises the growth a few cycles later from 0.0011 to 0.0038, the most of 13 tried that pile up no residue, but that gain fades. Over the last 20 of 200 more cycles the mean growth is 0.00052 with that haste, and 0.0004 without. No other step was followed so long."}}, "RPBE": {"outcomes": {"50 to 75 °C": "no growth of Mo, with solid BN favoured", "100 to 150 °C": "no growth of Mo, with solid MoB2 favoured", "175 to 650 °C": "no growth of Mo, with solid B favoured"}, "°C": [100, 150, 200, 250, 300, 350, 400], "Mo in a cycle": [0, 0, 0, 0, 0, 0, 0], "Mo from the precursor alone, with no sink for its carbon": [0, 0, 0, 0, 0, 0, 0], "Mo from the precursor alone, if its residues can form solids, and its carbon graphite, with no barrier": [0, 0, 0, 0, 0, 0, 0], "C left in broken ligands by its first dose": [3.7, 2.8, 2.1, 1.5, 1.1, 0.78, 0.59], "at_400_°C_where_the_cycles_give_no_growth": {"left_on_each_nm2": {"B*": 24, "C2*": 2.5, "Mo*": 1.9, "C*": 0.31}, "most_limiting_step": "The face is still slowly filling with C, of which the doses remove less than they bring."}}, "rev-vdW-DF2, if every adsorbate crowds every other": {"50 to 150 °C": "no growth of Mo, with solid MoB favoured", "175 °C": "no growth of Mo, with solid MoB favoured; the precursor by itself deposits more if its residues can form MoC", "200 to 275 °C": "no growth of Mo, with solid MoB2 favoured; the precursor by itself deposits more if its residues can form MoC", "300 to 400 °C": "no growth of Mo, with solid MoB favoured; the precursor by itself deposits more if its residues can form MoC", "425 to 650 °C": "no growth of Mo, with solid MoB2 favoured; the precursor by itself deposits more if its residues can form MoC"}}, "one_simulated_cycle": {"about": "Cycle 100 of rev-vdW-DF2's simulation at 400 °C, on each nm². Only the largest amounts are given.", "doses": [{"dose": "Mo(N(CH3)2)4", "gases_given_off_less_taken_up": {}, "left_after_its_purge": {"B*": 25, "C2*": 5.8, "Mo*": 0.97}}, {"dose": "B2H6", "gases_given_off_less_taken_up": {}, "left_after_its_purge": {"B*": 25, "C2*": 5.8, "Mo*": 0.97}}]}, "simulated_window_up_to_400_°C": {"rev-vdW-DF2": "none", "r²SCAN+rVV10": "none", "optB88-vdW": "none", "RPBE": "none", "agreement": "No functional has one.", "rev-vdW-DF2, if every adsorbate crowds every other": "none", "rev-vdW-DF2, if the steps whose tops weren't found have no barrier": "none"}}